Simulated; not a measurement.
{"material": "Mo₂N on O-terminated diamond(001)", "family": "contacts to diamond", "design": {"semiconductor": "diamond", "face": "(001)", "contact": "Mo2N", "termination": "O"}, "name": "Mo₂N on O-terminated diamond(001)", "semiconductor": "diamond", "semiconductor_face": "(001)", "contact": "Mo2N", "contact_structure": "relaxed from COD 1541975", "contact_space_group": "I4_1/amd", "spin": "none, so any magnetic order is left out", "terminating_element": "O", "segregated_element": null, "method": "Periodic cells of alternating semiconductor and contact, each with two interfaces and its own orientation of the contact, which takes the strain. The learned potential PET-MAD chose each cell's endings and arrangement. Our DFT code then relaxed all but the semiconductor's middle in r²SCAN (PAW, 480 eV). A barrier joins r²SCAN's Fermi level to the bulk's HSE06 band edges through the electrostatic potential in that middle, with spin–orbit coupling in the valence edge. It and the interface energy are means of the cell's two interfaces. The interface energy is against the bulk semiconductor and the strained contact, whose strain energy is the learned potential's, at the chemical potentials given, which are in the middle of any range that is left free, and against the pure element for any added atoms. That with no reservoir has each cell at the potentials that favour it least, of those that the two crystals allow. A relaxation has settled once its forces are under 0.12 eV/Å and the next step promises under 0.03 eV, or once they are under 0.35 eV/Å and two steps have gained under 0.03 eV.", "check_against_measurements": {"summary": "This method failed its comparison with measurements on such contacts. Against published hole barriers of 38 contacts on bare or terminated diamond, it was 0.62 eV off (root mean square), and 0.31 eV too high on average. The difference between two contacts or terminations was 0.66 eV off, which ties with the 0.67 eV of predicting none. Compounds and interface energies are unchecked. That comparison came before terminated faces were made to keep their order, and a rerun of most of those cases was no better. The calculated gap is 5.30 eV, against a measured 5.47 (as quoted by Baumann and Nemanich, Journal of Applied Physics 83, 2072, 1998). So these values are this method's, and aren't known to be a real contact's.", "properties": {}}, "notes": ["the interface energy includes the added atoms' binding, against their own gas or crystal, so it can be negative", "every interface is clean and at 0 K; the search lets the outer 3 to 4 Å of each crystal mix, which for a reactive metal can take up most or all of the contact, as that may be only 11 Å thick", "the search is short and can miss the lowest arrangement, and the barriers have no image lowering or band bending", "the k-mesh is shifted to leave out the zone's centre, so states at a band's very edge aren't sampled; a negative barrier means that the Fermi level lies in the band, and its size is rough", "VASP supplied the band edges' small steps from the k-mesh to the true extrema, and the spin–orbit shift", "each face has one terminating atom for each of its outer atoms, and the search favoured arrangements that keep that layer on it under the contact"], "caution": "Some of these results are doubtful; see the notes after them.", "electron_barrier_eV": 3.59, "hole_barrier_eV": 1.71, "hse06_band_gap_eV": 5.3, "interface_energy_J_per_m2": -1.65, "interface_energy_with_no_reservoir_J_per_m2": -1.59, "values_are": "means over the cells", "cells_without_a_result": 0, "barrier_standard_error_eV": 0.3, "barrier_standard_error_is": "from the 0.52 eV by which such a contact's cells usually scatter", "chemical_potentials_against_the_elements_eV": {"C": 0.0, "Mo": -0.24, "N": -0.48}, "cells": [{"contact_face": "(211)", "contact_strains_percent": [2.9, -4.7], "area_angstrom2": 38.0, "formula": "C120Mo26N13O12", "electron_barrier_eV": 3.99, "hole_barrier_eV": 1.31, "interface_energy_J_per_m2": -1.77, "rough_electron_barriers_at_the_semiconductors_upper_and_lower_faces_from_the_field_in_its_middle_eV": [4.06, 3.92], "k_mesh": [6, 4, 1], "largest_force_eV_per_angstrom": 0.335, "relaxation_settled": true, "thickest_mixed_layer_angstrom": 0.0, "contact_atoms": 39, "contact_atoms_over_3.6_angstrom_from_the_semiconductors": 31, "structure_from_the_learned_potential": {"lattice_angstrom": [[5.035, 0.0, 0.0], [0.0, 7.553, 0.0], [0.877, 0.562, 33.168]], "species": ["Mo", "Mo", "Mo", "N", "Mo", "N", "N", "Mo", "Mo", "Mo", "O", "O", "O", "O", "O", "O", "C", "C", "C", "C", "C", "C", "C", "C", "C", "C", "C", "C", "C", "C", "C", "C", "C", "C", "C", "C", "C", "C", "C", "C", "C", "C", "C", "C", "C", "C", "C", "C", "C", "C", "C", "C", "C", "C", "C", "C", "C", "C", "C", "C", "C", "C", "C", "C", "C", "C", "C", "C", "C", "C", "C", "C", "C", "C", "C", "C", "C", "C", "C", "C", "C", "C", "C", "C", "C", "C", "C", "C", "C", "C", "C", "C", "C", "C", "C", "C", "C", "C", "C", "C", "C", "C", "C", "C", "C", "C", "C", "C", "C", "C", "C", "C", "C", "C", "C", "C", "C", "C", "C", "C", "C", "C", "C", "C", "C", "C", "C", "C", "C", "C", "C", "C", "C", "C", "C", "C", "O", "O", "O", "O", "O", "O", "Mo", "Mo", "Mo", "N", "N", "Mo", "Mo", "Mo", "N", "N", "Mo", "Mo", "Mo", "N", "Mo", "Mo", "N", "Mo", "Mo", "N", "Mo", "Mo", "N", "Mo", "Mo", "N", "Mo", "Mo", "N"], "cartesian_positions_angstrom": [[2.401, 6.081, -13.823], [1.797, 3.356, -13.524], [0.408, 0.667, -13.244], [3.707, 7.396, -12.72], [4.798, 5.56, -12.68], [3.697, 3.736, -12.579], [1.73, 1.76, -12.32], [0.071, 2.799, -11.371], [2.391, 4.945, -11.327], [2.275, 0.057, -11.291], [3.611, 1.305, -10.266], [3.592, 6.304, -10.216], [3.76, 3.842, -10.112], [1.238, 6.249, -10.109], [1.308, 3.735, -10.095], [1.087, 1.226, -10.045], [3.318, 1.275, -8.9], [3.319, 6.292, -8.843], [3.347, 3.776, -8.81], [1.641, 1.267, -8.799], [1.676, 6.291, -8.794], [1.702, 3.751, -8.782], [3.699, 7.558, -8.055], [3.696, 2.511, -8.034], [3.696, 5.036, -8.017], [1.34, 7.554, -7.982], [1.342, 5.027, -7.995], [1.341, 2.513, -7.978], [5.032, -0.004, -7.201], [5.032, 2.515, -7.192], [5.034, 5.033, -7.19], [2.532, 7.55, -7.038], [2.527, 2.505, -7.028], [2.527, 5.035, -7.027], [5.038, 6.296, -6.27], [5.027, 3.775, -6.27], [5.033, 1.252, -6.274], [2.527, 3.771, -6.178], [2.53, 1.251, -6.175], [2.524, 6.292, -6.173], [1.252, 6.295, -5.336], [3.793, 3.771, -5.328], [1.247, 3.772, -5.343], [3.794, 1.252, -5.334], [3.792, 6.293, -5.333], [1.252, 1.257, -5.335], [1.248, 7.549, -4.448], [1.247, 2.519, -4.447], [3.787, 2.508, -4.446], [3.79, -0.001, -4.444], [1.245, 5.032, -4.451], [3.79, 5.032, -4.445], [2.518, 0.0, -3.561], [2.518, 2.518, -3.561], [2.518, 5.036, -3.561], [0.0, 0.0, -3.561], [0.0, 2.518, -3.561], [0.0, 5.036, -3.561], [2.518, 1.259, -2.67], [2.518, 3.777, -2.67], [2.518, 6.294, -2.67], [0.0, 1.259, -2.67], [0.0, 3.777, -2.67], [5.036, 6.294, -2.67], [3.777, 6.294, -1.78], [3.777, 1.259, -1.78], [3.777, 3.777, -1.78], [1.259, 6.294, -1.78], [1.259, 1.259, -1.78], [1.259, 3.777, -1.78], [3.777, 7.553, -0.89], [3.777, 2.518, -0.89], [3.777, 5.036, -0.89], [1.259, 7.553, -0.89], [1.259, 2.518, -0.89], [1.259, 5.036, -0.89], [0.0, 5.036, 0.0], [0.0, 0.0, 0.0], [0.0, 2.518, 0.0], [2.518, 5.036, 0.0], [2.518, 0.0, 0.0], [2.518, 2.518, 0.0], [0.0, 6.294, 0.89], [0.0, 1.259, 0.89], [0.0, 3.777, 0.89], [2.518, 6.294, 0.89], [2.518, 1.259, 0.89], [2.518, 3.777, 0.89], [1.259, 3.777, 1.78], [1.259, 6.294, 1.78], [1.259, 1.259, 1.78], [3.777, 3.777, 1.78], [3.777, 6.294, 1.78], [3.777, 1.259, 1.78], [1.259, 5.036, 2.67], [1.259, 7.553, 2.67], [1.259, 2.518, 2.67], [3.777, 5.036, 2.67], [3.777, 7.553, 2.67], [3.777, 2.518, 2.67], [2.518, 2.518, 3.561], [2.518, 5.036, 3.561], [2.518, 0.0, 3.561], [5.036, 2.518, 3.561], [5.036, 5.036, 3.561], [5.036, 0.0, 3.561], [2.51, 6.3, 4.441], [2.508, 1.262, 4.449], [2.507, 3.771, 4.446], [0.007, 6.294, 4.451], [0.006, 3.772, 4.454], [5.05, 1.263, 4.456], [3.766, 6.297, 5.291], [3.764, 3.768, 5.296], [3.77, 1.267, 5.297], [1.273, 1.26, 5.393], [1.27, 6.297, 5.374], [1.268, 3.775, 5.386], [3.769, 5.026, 6.137], [3.768, 0.017, 6.144], [3.772, 2.513, 6.174], [1.281, 5.039, 6.302], [1.265, 2.516, 6.33], [1.264, -0.0, 6.309], [4.962, 5.043, 7.039], [4.954, 0.022, 7.091], [4.959, 2.516, 7.118], [2.6, 7.546, 7.154], [2.622, 5.022, 7.182], [2.602, 2.507, 7.194], [4.649, 6.306, 7.824], [4.682, 3.806, 7.882], [3.026, 6.289, 7.944], [4.589, 1.268, 7.989], [2.933, 1.221, 7.981], [3.029, 3.758, 8.027], [0.155, 6.356, 9.035], [0.238, 3.874, 9.087], [4.941, 1.329, 9.313], [2.81, 6.178, 9.313], [2.512, 1.149, 9.326], [2.862, 3.727, 9.445], [4.356, 5.182, 10.355], [3.713, 2.127, 10.643], [2.616, 7.309, 10.981], [0.919, 6.254, 11.097], [0.047, 3.575, 11.442], [1.778, 4.651, 11.93], [0.862, 1.95, 12.406], [4.986, 6.731, 12.724], [2.709, 2.963, 12.571], [1.77, 0.25, 13.041], [4.324, 4.1, 13.248], [3.522, 1.371, 13.509], [2.37, 6.086, 14.015], [4.04, 7.216, 14.631], [1.65, 3.446, 14.526], [0.787, 0.753, 14.927], [3.337, 4.587, 15.111], [0.091, 5.637, 15.478], [4.105, 2.844, 15.898], [0.83, 3.965, 16.452], [3.298, 0.23, 16.456], [2.63, 5.042, 16.989], [5.107, 1.258, 16.868], [1.804, 2.393, 17.309], [0.6, 6.989, 17.767], [2.28, 0.583, 18.29], [4.884, 4.353, 18.433], [4.081, 1.647, 18.586], [1.582, 5.437, 18.813]]}, "structure_relaxed_in_r2scan": {"lattice_angstrom": [[5.035, 0.0, 0.0], [0.0, 7.553, 0.0], [0.759, 0.781, 33.235]], "species": ["Mo", "Mo", "Mo", "N", "Mo", "N", "N", "Mo", "Mo", "Mo", "O", "O", "O", "O", "O", "O", "C", "C", "C", "C", "C", "C", "C", "C", "C", "C", "C", "C", "C", "C", "C", "C", "C", "C", "C", "C", "C", "C", "C", "C", "C", "C", "C", "C", "C", "C", "C", "C", "C", "C", "C", "C", "C", "C", "C", "C", "C", "C", "C", "C", "C", "C", "C", "C", "C", "C", "C", "C", "C", "C", "C", "C", "C", "C", "C", "C", "C", "C", "C", "C", "C", "C", "C", "C", "C", "C", "C", "C", "C", "C", "C", "C", "C", "C", "C", "C", "C", "C", "C", "C", "C", "C", "C", "C", "C", "C", "C", "C", "C", "C", "C", "C", "C", "C", "C", "C", "C", "C", "C", "C", "C", "C", "C", "C", "C", "C", "C", "C", "C", "C", "C", "C", "C", "C", "C", "C", "O", "O", "O", "O", "O", "O", "Mo", "Mo", "Mo", "N", "N", "Mo", "Mo", "Mo", "N", "N", "Mo", "Mo", "Mo", "N", "Mo", "Mo", "N", "Mo", "Mo", "N", "Mo", "Mo", "N", "Mo", "Mo", "N", "Mo", "Mo", "N"], "cartesian_positions_angstrom": [[2.493, 6.052, -13.808], [1.867, 3.315, -13.572], [0.48, 0.577, -13.226], [3.792, 7.338, -12.671], [4.932, 5.467, -12.633], [3.766, 3.698, -12.583], [1.707, 1.811, -12.288], [0.062, 2.738, -11.377], [2.453, 4.969, -11.347], [2.276, 0.098, -11.332], [3.604, 1.333, -10.28], [3.618, 6.333, -10.236], [3.782, 3.844, -10.12], [1.267, 6.267, -10.14], [1.332, 3.73, -10.144], [1.077, 1.216, -10.038], [3.307, 1.285, -8.908], [3.312, 6.296, -8.86], [3.354, 3.78, -8.824], [1.654, 1.263, -8.807], [1.688, 6.293, -8.812], [1.709, 3.753, -8.816], [3.694, 7.563, -8.067], [3.697, 2.516, -8.039], [3.69, 5.041, -8.02], [1.332, 7.556, -7.998], [1.327, 5.029, -8.016], [1.333, 2.515, -7.997], [5.028, 0.003, -7.217], [5.03, 2.514, -7.204], [5.028, 5.041, -7.206], [2.522, 7.556, -7.047], [2.522, 2.511, -7.034], [2.513, 5.041, -7.032], [5.026, 6.301, -6.283], [5.023, 3.777, -6.285], [5.03, 1.257, -6.281], [2.52, 3.776, -6.184], [2.521, 1.254, -6.182], [2.518, 6.301, -6.18], [1.242, 6.298, -5.341], [3.785, 3.774, -5.338], [1.242, 3.775, -5.349], [3.788, 1.257, -5.34], [3.787, 6.294, -5.337], [1.246, 1.26, -5.341], [1.246, 7.556, -4.451], [1.245, 2.521, -4.452], [3.79, 2.515, -4.448], [3.79, 0.001, -4.448], [1.246, 5.032, -4.455], [3.789, 5.034, -4.45], [2.518, 0.0, -3.561], [2.518, 2.518, -3.561], [2.518, 5.036, -3.561], [0.0, 0.0, -3.561], [0.0, 2.518, -3.561], [0.0, 5.036, -3.561], [2.518, 1.259, -2.67], [2.518, 3.777, -2.67], [2.518, 6.294, -2.67], [0.0, 1.259, -2.67], [0.0, 3.777, -2.67], [5.036, 6.294, -2.67], [3.777, 6.294, -1.78], [3.777, 1.259, -1.78], [3.777, 3.777, -1.78], [1.259, 6.294, -1.78], [1.259, 1.259, -1.78], [1.259, 3.777, -1.78], [3.777, 7.553, -0.89], [3.777, 2.518, -0.89], [3.777, 5.036, -0.89], [1.259, 7.553, -0.89], [1.259, 2.518, -0.89], [1.259, 5.036, -0.89], [0.0, 5.036, 0.0], [0.0, 0.0, 0.0], [0.0, 2.518, 0.0], [2.518, 5.036, 0.0], [2.518, 0.0, 0.0], [2.518, 2.518, 0.0], [0.0, 6.294, 0.89], [0.0, 1.259, 0.89], [0.0, 3.777, 0.89], [2.518, 6.294, 0.89], [2.518, 1.259, 0.89], [2.518, 3.777, 0.89], [1.259, 3.777, 1.78], [1.259, 6.294, 1.78], [1.259, 1.259, 1.78], [3.777, 3.777, 1.78], [3.777, 6.294, 1.78], [3.777, 1.259, 1.78], [1.259, 5.036, 2.67], [1.259, 7.553, 2.67], [1.259, 2.518, 2.67], [3.777, 5.036, 2.67], [3.777, 7.553, 2.67], [3.777, 2.518, 2.67], [2.518, 2.518, 3.561], [2.518, 5.036, 3.561], [2.518, 0.0, 3.561], [5.036, 2.518, 3.561], [5.036, 5.036, 3.561], [5.036, 0.0, 3.561], [2.509, 6.296, 4.443], [2.506, 1.263, 4.445], [2.51, 3.771, 4.449], [0.008, 6.293, 4.45], [0.01, 3.773, 4.454], [5.043, 1.263, 4.453], [3.769, 6.291, 5.289], [3.769, 3.771, 5.296], [3.766, 1.265, 5.291], [1.269, 1.264, 5.39], [1.27, 6.293, 5.382], [1.27, 3.781, 5.394], [3.769, 5.022, 6.143], [3.772, 0.013, 6.135], [3.768, 2.516, 6.164], [1.275, 5.038, 6.318], [1.27, 2.518, 6.333], [1.27, 0.004, 6.307], [4.966, 5.022, 7.067], [4.968, 0.02, 7.084], [4.96, 2.513, 7.12], [2.604, 7.552, 7.152], [2.609, 5.03, 7.181], [2.601, 2.516, 7.19], [4.655, 6.3, 7.819], [4.637, 3.781, 7.924], [3.035, 6.301, 7.939], [4.607, 1.259, 7.966], [2.967, 1.234, 7.977], [2.993, 3.775, 8.033], [0.221, 6.343, 9.014], [0.08, 3.783, 9.189], [5.006, 1.275, 9.287], [2.851, 6.239, 9.313], [2.594, 1.225, 9.329], [2.722, 3.774, 9.418], [4.417, 5.385, 10.454], [3.898, 2.337, 10.518], [2.619, 7.399, 10.884], [0.968, 6.406, 11.15], [0.059, 3.772, 11.524], [1.822, 4.791, 11.98], [0.91, 2.097, 12.418], [4.93, 6.822, 12.741], [2.77, 3.115, 12.576], [1.725, 0.378, 13.091], [4.388, 4.219, 13.315], [3.529, 1.504, 13.489], [2.332, 6.249, 14.099], [4.062, 7.36, 14.628], [1.682, 3.556, 14.604], [0.842, 0.912, 15.024], [3.354, 4.746, 15.147], [0.099, 5.787, 15.521], [4.082, 2.997, 15.963], [0.835, 4.127, 16.472], [3.22, 0.375, 16.41], [2.62, 5.22, 17.015], [5.058, 1.381, 16.89], [1.744, 2.537, 17.345], [0.556, 7.109, 17.795], [2.226, 0.725, 18.319], [4.844, 4.439, 18.531], [4.025, 1.768, 18.556], [1.528, 5.612, 18.858]]}}, {"contact_face": "(101)", "contact_strains_percent": [2.7, -3.3], "area_angstrom2": 57.1, "formula": "C180Mo42N24O18", "electron_barrier_eV": 3.55, "hole_barrier_eV": 1.74, "interface_energy_J_per_m2": -1.42, "k_mesh": [4, 4, 1], "largest_force_eV_per_angstrom": 0.177, "relaxation_settled": false, "thickest_mixed_layer_angstrom": 0.0, "contact_atoms": 66, "contact_atoms_over_3.6_angstrom_from_the_semiconductors": 55, "structure_from_the_learned_potential": {"lattice_angstrom": [[-7.553, 0.0, 0.0], [-2.518, -7.553, 0.0], [3.017, -0.178, 34.515]], "species": ["Mo", "Mo", "Mo", "Mo", "Mo", "Mo", "N", "Mo", "Mo", "N", "N", "N", "Mo", "N", "N", "Mo", "Mo", "Mo", "O", "O", "O", "O", "O", "O", "O", "O", "O", "C", "C", "C", "C", "C", "C", "C", "C", "C", "C", "C", "C", "C", "C", "C", "C", "C", "C", "C", "C", "C", "C", "C", "C", "C", "C", "C", "C", "C", "C", "C", "C", "C", "C", "C", "C", "C", "C", "C", "C", "C", "C", "C", "C", "C", "C", "C", "C", "C", "C", "C", "C", "C", "C", "C", "C", "C", "C", "C", "C", "C", "C", "C", "C", "C", "C", "C", "C", "C", "C", "C", "C", "C", "C", "C", "C", "C", "C", "C", "C", "C", "C", "C", "C", "C", "C", "C", "C", "C", "C", "C", "C", "C", "C", "C", "C", "C", "C", "C", "C", "C", "C", "C", "C", "C", "C", "C", "C", "C", "C", "C", "C", "C", "C", "C", "C", "C", "C", "C", "C", "C", "C", "C", "C", "C", "C", "C", "C", "C", "C", "C", "C", "C", "C", "C", "C", "C", "C", "C", "C", "C", "C", "C", "C", "C", "C", "C", "C", "C", "C", "C", "C", "C", "C", "C", "C", "C", "C", "C", "C", "C", "C", "C", "C", "C", "C", "C", "C", "C", "C", "C", "C", "C", "C", "C", "C", "C", "C", "C", "C", "O", "O", "O", "O", "O", "O", "O", "O", "O", "Mo", "Mo", "Mo", "N", "N", "N", "N", "N", "N", "Mo", "Mo", "Mo", "Mo", "Mo", "Mo", "Mo", "Mo", "Mo", "N", "N", "N", "Mo", "Mo", "Mo", "Mo", "Mo", "Mo", "N", "N", "N", "Mo", "Mo", "Mo", "Mo", "Mo", "Mo", "N", "N", "N", "Mo", "Mo", "Mo", "Mo", "Mo", "Mo", "N", "N", "N"], "cartesian_positions_angstrom": [[-4.48, -7.183, -13.383], [-8.579, -4.819, -13.432], [-5.38, -2.142, -13.281], [-3.824, -4.728, -12.63], [-7.099, -7.009, -12.57], [-7.88, -2.09, -12.48], [-2.115, -3.27, -12.652], [-9.777, -6.91, -11.704], [-3.164, -1.742, -11.607], [-4.721, -3.151, -11.588], [-1.391, -0.555, -11.575], [-8.116, -5.589, -11.584], [-6.478, -4.25, -11.595], [-3.19, -5.324, -10.882], [-4.043, -0.102, -10.764], [-1.589, -4.101, -10.712], [-4.927, -6.456, -10.707], [-5.498, -1.48, -10.557], [-6.091, -5.25, -9.449], [-6.382, -0.174, -9.333], [-6.327, -2.62, -9.203], [-1.289, -3.115, -9.131], [-3.844, -1.786, -9.124], [-8.785, -5.455, -9.107], [-3.79, -3.979, -8.762], [-1.292, -1.021, -8.744], [-3.763, -6.338, -8.722], [-3.817, -2.623, -8.09], [-1.278, -2.306, -8.071], [-6.252, -5.548, -8.054], [-6.314, -0.435, -8.005], [-6.312, -2.135, -7.944], [-3.769, -5.08, -7.934], [-8.799, -5.154, -7.927], [-3.779, -7.508, -7.888], [-6.272, -7.118, -7.835], [-2.539, -2.494, -7.18], [-7.527, -5.093, -7.184], [-5.009, -0.018, -7.161], [-5.05, -2.505, -7.148], [-7.567, -2.445, -7.145], [-5.036, -5.108, -7.114], [-2.505, -5.056, -7.098], [-7.54, -0.023, -7.082], [-5.058, -7.512, -7.068], [-7.537, -3.767, -6.304], [-5.07, -3.788, -6.276], [-2.505, -3.761, -6.253], [-2.553, -1.254, -6.242], [-4.984, -1.26, -6.238], [-7.583, -6.312, -6.216], [-2.491, -6.312, -6.206], [-7.581, -1.255, -6.189], [-5.011, -6.289, -6.155], [-8.803, -3.775, -5.374], [-3.782, -3.775, -5.368], [-6.3, -3.771, -5.37], [-6.285, -1.257, -5.341], [-1.274, -1.261, -5.332], [-3.778, -1.259, -5.333], [-8.812, -6.291, -5.326], [-6.298, -6.293, -5.315], [-3.761, -6.3, -5.308], [-6.29, -2.517, -4.458], [-1.262, -2.52, -4.456], [-8.81, -5.026, -4.454], [-3.778, -2.521, -4.458], [-6.303, -5.026, -4.453], [-6.29, 0.0, -4.446], [-3.769, -5.032, -4.449], [-3.778, -0.0, -4.44], [-1.262, -0.006, -4.439], [-2.518, -5.036, -3.561], [-2.518, -2.518, -3.561], [-7.553, -5.036, -3.561], [-7.553, -2.518, -3.561], [-7.553, 0.0, -3.561], [-5.036, -5.036, -3.561], [-5.036, -2.518, -3.561], [-5.036, 0.0, -3.561], [-2.518, 0.0, -3.561], [-2.518, -3.777, -2.67], [-2.518, -1.259, -2.67], [-7.553, -3.777, -2.67], [-7.553, -1.259, -2.67], [-2.518, -6.294, -2.67], [-5.036, -3.777, -2.67], [-5.036, -1.259, -2.67], [-7.553, -6.294, -2.67], [-5.036, -6.294, -2.67], [-8.812, -6.294, -1.78], [-1.259, -3.777, -1.78], [-6.294, -6.294, -1.78], [-6.294, -3.777, -1.78], [-6.294, -1.259, -1.78], [-3.777, -6.294, -1.78], [-3.777, -3.777, -1.78], [-3.777, -1.259, -1.78], [-1.259, -1.259, -1.78], [-8.812, -5.036, -0.89], [-1.259, -2.518, -0.89], [-6.294, -5.036, -0.89], [-6.294, -2.518, -0.89], [-6.294, 0.0, -0.89], [-3.777, -5.036, -0.89], [-3.777, -2.518, -0.89], [-3.777, 0.0, -0.89], [-1.259, 0.0, -0.89], [-7.553, -7.553, 0.0], [-7.553, -5.036, 0.0], [-5.036, -7.553, 0.0], [-5.036, -5.036, 0.0], [-5.036, -2.518, 0.0], [-2.518, -7.553, 0.0], [-2.518, -5.036, 0.0], [-2.518, -2.518, 0.0], [-7.553, -2.518, 0.0], [-7.553, -6.294, 0.89], [-7.553, -3.777, 0.89], [-5.036, -6.294, 0.89], [-5.036, -3.777, 0.89], [-5.036, -1.259, 0.89], [-2.518, -6.294, 0.89], [-2.518, -3.777, 0.89], [-2.518, -1.259, 0.89], [-7.553, -1.259, 0.89], [-3.777, -1.259, 1.78], [-6.294, -6.294, 1.78], [-1.259, -1.259, 1.78], [-3.777, -6.294, 1.78], [-3.777, -3.777, 1.78], [-6.294, -1.259, 1.78], [-8.812, -6.294, 1.78], [-8.812, -3.777, 1.78], [-6.294, -3.777, 1.78], [-6.294, -7.553, 2.67], [-6.294, -5.036, 2.67], [-3.777, -7.553, 2.67], [-3.777, -5.036, 2.67], [-3.777, -2.518, 2.67], [-8.812, -7.553, 2.67], [-8.812, -5.036, 2.67], [-1.259, -2.518, 2.67], [-6.294, -2.518, 2.67], [-2.518, -2.518, 3.561], [-2.518, 0.0, 3.561], [-7.553, -2.518, 3.561], [-2.518, -7.553, 3.561], [-2.518, -5.036, 3.561], [-5.036, -2.518, 3.561], [-7.553, -7.553, 3.561], [-7.553, -5.036, 3.561], [-5.036, -5.036, 3.561], [-2.52, -1.262, 4.438], [-7.557, -1.256, 4.449], [-5.04, -1.259, 4.446], [-5.031, -6.29, 4.45], [-2.516, -6.29, 4.452], [-5.04, -3.78, 4.454], [-7.553, -6.295, 4.457], [-7.555, -3.779, 4.447], [-2.514, -3.777, 4.456], [-1.261, -1.264, 5.328], [-3.778, -1.259, 5.327], [-6.303, -1.259, 5.339], [-3.774, -6.297, 5.339], [-8.795, -3.782, 5.344], [-6.286, -6.292, 5.341], [-8.816, -6.293, 5.347], [-3.785, -3.78, 5.341], [-6.305, -3.782, 5.344], [-3.798, -2.514, 6.21], [-3.758, -0.002, 6.209], [-1.254, -2.514, 6.224], [-1.258, -0.008, 6.219], [-6.309, -0.004, 6.232], [-6.309, -2.516, 6.234], [-8.806, -5.035, 6.249], [-3.772, -5.041, 6.242], [-6.297, -5.04, 6.253], [-2.543, -2.512, 7.053], [-5.01, -0.004, 7.057], [-5.083, -2.494, 7.123], [-0.062, -0.007, 7.132], [-2.475, -0.016, 7.126], [-5.03, -5.045, 7.128], [-2.489, -5.031, 7.145], [-7.52, -2.52, 7.152], [-7.574, -5.052, 7.167], [-2.519, -3.706, 7.97], [-2.511, -1.31, 7.976], [-5.071, -3.761, 7.987], [-5.048, -1.2, 7.994], [-7.556, -6.364, 7.999], [-2.489, -6.298, 8.035], [-4.99, -6.322, 8.03], [-7.577, -3.782, 8.072], [-7.562, -1.254, 8.085], [-3.795, -3.705, 8.772], [-3.773, -1.234, 8.793], [-8.801, -6.692, 8.844], [-6.271, -6.432, 8.831], [-6.29, -0.748, 8.888], [-1.3, -3.404, 8.896], [-1.288, -1.715, 8.903], [-6.314, -3.877, 8.934], [-3.7, -6.138, 8.973], [-3.778, -4.778, 9.594], [-3.804, -2.424, 9.602], [-3.722, -0.077, 9.624], [-6.287, -5.341, 9.645], [-6.334, -3.226, 10.041], [-3.501, -6.808, 10.108], [-1.496, -3.825, 10.211], [-1.417, -1.444, 10.228], [-6.248, -0.925, 10.276], [-9.239, -6.737, 11.068], [-2.534, -2.401, 11.454], [-5.927, -4.535, 11.65], [-7.629, -5.784, 11.642], [-4.163, -3.539, 11.718], [-3.506, -0.729, 12.39], [-2.777, -5.716, 12.51], [-6.935, -3.165, 12.639], [-6.38, -0.353, 12.722], [-5.124, -2.028, 12.646], [-8.657, -4.338, 12.647], [-4.426, -6.99, 12.694], [-7.069, -6.72, 13.335], [-3.767, -4.257, 13.535], [-7.865, -1.604, 13.544], [-2.953, -1.638, 14.238], [-9.667, -6.676, 14.285], [-6.378, -4.209, 14.354], [-7.386, -2.624, 15.318], [-3.184, -5.193, 15.415], [-3.968, -0.188, 15.348], [-4.869, -6.4, 15.172], [-5.716, -1.307, 15.403], [-1.548, -3.842, 15.315], [-0.706, -1.049, 16.365], [-4.067, -3.59, 16.365], [-7.414, -6.142, 16.269], [-9.187, -7.257, 16.341], [-2.462, -2.239, 16.289], [-5.805, -4.808, 16.316], [-6.802, -3.224, 17.306], [-2.584, -5.703, 17.354], [-3.452, -0.731, 17.344], [-5.222, -5.833, 18.071], [-6.076, -0.737, 18.156], [-1.847, -3.189, 18.15], [-6.201, -4.261, 19.071], [-9.592, -6.714, 19.141], [-2.891, -1.669, 19.209], [-1.141, -0.491, 19.036], [-4.598, -2.921, 19.105], [-7.933, -5.412, 19.076], [-7.208, -2.578, 19.952], [-2.976, -5.14, 20.216], [-3.854, -0.072, 20.243], [-5.49, -1.372, 20.147], [-8.904, -3.808, 20.075], [-4.612, -6.484, 19.954]]}, "structure_relaxed_in_r2scan": {"lattice_angstrom": [[-7.553, 0.0, 0.0], [-2.518, -7.553, 0.0], [3.256, -0.199, 34.457]], "species": ["Mo", "Mo", "Mo", "Mo", "Mo", "Mo", "N", "Mo", "Mo", "N", "N", "N", "Mo", "N", "N", "Mo", "Mo", "Mo", "O", "O", "O", "O", "O", "O", "O", "O", "O", "C", "C", "C", "C", "C", "C", "C", "C", "C", "C", "C", "C", "C", "C", "C", "C", "C", "C", "C", "C", "C", "C", "C", "C", "C", "C", "C", "C", "C", "C", "C", "C", "C", "C", "C", "C", "C", "C", "C", "C", "C", "C", "C", "C", "C", "C", "C", "C", "C", "C", "C", "C", "C", "C", "C", "C", "C", "C", "C", "C", "C", "C", "C", "C", "C", "C", "C", "C", "C", "C", "C", "C", "C", "C", "C", "C", "C", "C", "C", "C", "C", "C", "C", "C", "C", "C", "C", "C", "C", "C", "C", "C", "C", "C", "C", "C", "C", "C", "C", "C", "C", "C", "C", "C", "C", "C", "C", "C", "C", "C", "C", "C", "C", "C", "C", "C", "C", "C", "C", "C", "C", "C", "C", "C", "C", "C", "C", "C", "C", "C", "C", "C", "C", "C", "C", "C", "C", "C", "C", "C", "C", "C", "C", "C", "C", "C", "C", "C", "C", "C", "C", "C", "C", "C", "C", "C", "C", "C", "C", "C", "C", "C", "C", "C", "C", "C", "C", "C", "C", "C", "C", "C", "C", "C", "C", "C", "C", "C", "C", "C", "O", "O", "O", "O", "O", "O", "O", "O", "O", "Mo", "Mo", "Mo", "N", "N", "N", "N", "N", "N", "Mo", "Mo", "Mo", "Mo", "Mo", "Mo", "Mo", "Mo", "Mo", "N", "N", "N", "Mo", "Mo", "Mo", "Mo", "Mo", "Mo", "N", "N", "N", "Mo", "Mo", "Mo", "Mo", "Mo", "Mo", "N", "N", "N", "Mo", "Mo", "Mo", "Mo", "Mo", "Mo", "N", "N", "N"], "cartesian_positions_angstrom": [[-4.646, -7.235, -13.333], [-8.75, -4.829, -13.504], [-5.545, -2.18, -13.256], [-4.017, -4.783, -12.572], [-7.267, -7.118, -12.63], [-8.072, -2.182, -12.434], [-2.351, -3.37, -12.547], [-9.888, -7.111, -11.682], [-3.256, -1.881, -11.418], [-4.956, -3.219, -11.543], [-1.572, -0.603, -11.471], [-8.319, -5.639, -11.688], [-6.713, -4.289, -11.552], [-3.376, -5.538, -10.948], [-4.257, -0.142, -10.835], [-1.81, -4.168, -10.646], [-5.232, -6.65, -10.39], [-5.676, -1.519, -10.599], [-6.148, -5.171, -9.388], [-6.443, -0.166, -9.328], [-6.408, -2.636, -9.193], [-1.291, -3.179, -9.076], [-3.87, -1.857, -9.2], [-8.789, -5.491, -9.104], [-3.784, -4.022, -8.777], [-1.305, -1.045, -8.726], [-3.771, -6.351, -8.713], [-3.82, -2.638, -8.128], [-1.286, -2.334, -8.066], [-6.268, -5.514, -8.009], [-6.319, -0.443, -8.003], [-6.328, -2.124, -7.944], [-3.781, -5.104, -7.926], [-8.802, -5.17, -7.928], [-3.776, -7.525, -7.876], [-6.233, -7.106, -7.982], [-2.546, -2.498, -7.19], [-7.536, -5.09, -7.165], [-5.006, -0.01, -7.203], [-5.05, -2.51, -7.169], [-7.576, -2.449, -7.134], [-5.048, -5.097, -7.1], [-2.508, -5.066, -7.099], [-7.539, -0.032, -7.081], [-5.054, -7.49, -7.072], [-7.547, -3.767, -6.296], [-5.071, -3.783, -6.277], [-2.513, -3.765, -6.261], [-2.558, -1.248, -6.251], [-4.976, -1.258, -6.256], [-7.578, -6.326, -6.227], [-2.489, -6.319, -6.202], [-7.587, -1.259, -6.182], [-5.014, -6.293, -6.155], [-8.809, -3.777, -5.372], [-3.784, -3.773, -5.369], [-6.305, -3.774, -5.37], [-6.287, -1.258, -5.345], [-1.281, -1.26, -5.331], [-3.776, -1.259, -5.34], [-8.807, -6.303, -5.328], [-6.3, -6.3, -5.324], [-3.762, -6.297, -5.309], [-6.29, -2.519, -4.46], [-1.264, -2.522, -4.456], [-8.809, -5.036, -4.456], [-3.778, -2.52, -4.458], [-6.304, -5.033, -4.456], [-6.287, -0.005, -4.445], [-3.769, -5.031, -4.451], [-3.779, -0.002, -4.443], [-1.262, -0.004, -4.437], [-2.518, -5.036, -3.561], [-2.518, -2.518, -3.561], [-7.553, -5.036, -3.561], [-7.553, -2.518, -3.561], [-7.553, 0.0, -3.561], [-5.036, -5.036, -3.561], [-5.036, -2.518, -3.561], [-5.036, 0.0, -3.561], [-2.518, 0.0, -3.561], [-2.518, -3.777, -2.67], [-2.518, -1.259, -2.67], [-7.553, -3.777, -2.67], [-7.553, -1.259, -2.67], [-2.518, -6.294, -2.67], [-5.036, -3.777, -2.67], [-5.036, -1.259, -2.67], [-7.553, -6.294, -2.67], [-5.036, -6.294, -2.67], [-8.812, -6.294, -1.78], [-1.259, -3.777, -1.78], [-6.294, -6.294, -1.78], [-6.294, -3.777, -1.78], [-6.294, -1.259, -1.78], [-3.777, -6.294, -1.78], [-3.777, -3.777, -1.78], [-3.777, -1.259, -1.78], [-1.259, -1.259, -1.78], [-8.812, -5.036, -0.89], [-1.259, -2.518, -0.89], [-6.294, -5.036, -0.89], [-6.294, -2.518, -0.89], [-6.294, 0.0, -0.89], [-3.777, -5.036, -0.89], [-3.777, -2.518, -0.89], [-3.777, 0.0, -0.89], [-1.259, 0.0, -0.89], [-7.553, -7.553, 0.0], [-7.553, -5.036, 0.0], [-5.036, -7.553, 0.0], [-5.036, -5.036, 0.0], [-5.036, -2.518, 0.0], [-2.518, -7.553, 0.0], [-2.518, -5.036, 0.0], [-2.518, -2.518, 0.0], [-7.553, -2.518, 0.0], [-7.553, -6.294, 0.89], [-7.553, -3.777, 0.89], [-5.036, -6.294, 0.89], [-5.036, -3.777, 0.89], [-5.036, -1.259, 0.89], [-2.518, -6.294, 0.89], [-2.518, -3.777, 0.89], [-2.518, -1.259, 0.89], [-7.553, -1.259, 0.89], [-3.777, -1.259, 1.78], [-6.294, -6.294, 1.78], [-1.259, -1.259, 1.78], [-3.777, -6.294, 1.78], [-3.777, -3.777, 1.78], [-6.294, -1.259, 1.78], [-8.812, -6.294, 1.78], [-8.812, -3.777, 1.78], [-6.294, -3.777, 1.78], [-6.294, -7.553, 2.67], [-6.294, -5.036, 2.67], [-3.777, -7.553, 2.67], [-3.777, -5.036, 2.67], [-3.777, -2.518, 2.67], [-8.812, -7.553, 2.67], [-8.812, -5.036, 2.67], [-1.259, -2.518, 2.67], [-6.294, -2.518, 2.67], [-2.518, -2.518, 3.561], [-2.518, 0.0, 3.561], [-7.553, -2.518, 3.561], [-2.518, -7.553, 3.561], [-2.518, -5.036, 3.561], [-5.036, -2.518, 3.561], [-7.553, -7.553, 3.561], [-7.553, -5.036, 3.561], [-5.036, -5.036, 3.561], [-2.516, -1.264, 4.445], [-7.555, -1.258, 4.444], [-5.04, -1.255, 4.447], [-5.032, -6.288, 4.453], [-2.519, -6.292, 4.453], [-5.037, -3.782, 4.452], [-7.554, -6.295, 4.457], [-7.553, -3.78, 4.455], [-2.518, -3.775, 4.456], [-1.251, -1.263, 5.332], [-3.778, -1.256, 5.325], [-6.307, -1.251, 5.336], [-3.773, -6.293, 5.345], [-8.803, -3.778, 5.348], [-6.288, -6.292, 5.344], [-8.82, -6.29, 5.348], [-3.785, -3.778, 5.342], [-6.297, -3.776, 5.349], [-3.796, -2.508, 6.209], [-3.761, -0.002, 6.216], [-1.245, -2.511, 6.227], [-1.256, -0.009, 6.22], [-6.31, -0.001, 6.231], [-6.303, -2.506, 6.23], [-8.806, -5.033, 6.249], [-3.769, -5.036, 6.243], [-6.301, -5.039, 6.252], [-2.537, -2.506, 7.05], [-5.019, -0.002, 7.065], [-5.082, -2.496, 7.125], [-0.058, -0.002, 7.138], [-2.469, -0.016, 7.124], [-5.03, -5.041, 7.127], [-2.488, -5.02, 7.145], [-7.51, -2.512, 7.155], [-7.577, -5.048, 7.171], [-2.52, -3.702, 7.966], [-2.502, -1.305, 7.979], [-5.064, -3.76, 7.997], [-5.049, -1.202, 7.997], [-7.558, -6.363, 8.003], [-2.495, -6.289, 8.04], [-4.99, -6.319, 8.03], [-7.574, -3.778, 8.073], [-7.557, -1.252, 8.102], [-3.791, -3.691, 8.777], [-3.77, -1.232, 8.794], [-8.804, -6.692, 8.851], [-6.268, -6.418, 8.82], [-6.279, -0.744, 8.903], [-1.308, -3.398, 8.893], [-1.285, -1.721, 8.908], [-6.316, -3.901, 8.954], [-3.702, -6.112, 8.98], [-3.769, -4.776, 9.596], [-3.808, -2.425, 9.602], [-3.718, -0.064, 9.624], [-6.29, -5.304, 9.624], [-6.331, -3.206, 10.055], [-3.502, -6.789, 10.126], [-1.493, -3.841, 10.188], [-1.428, -1.438, 10.227], [-6.204, -0.9, 10.296], [-9.228, -6.685, 11.069], [-2.554, -2.41, 11.457], [-5.907, -4.485, 11.658], [-7.643, -5.694, 11.667], [-4.136, -3.536, 11.695], [-3.464, -0.71, 12.404], [-2.716, -5.682, 12.58], [-6.954, -3.133, 12.614], [-6.359, -0.299, 12.669], [-5.127, -1.978, 12.58], [-8.683, -4.247, 12.678], [-4.363, -6.968, 12.66], [-7.052, -6.694, 13.32], [-3.779, -4.204, 13.537], [-7.787, -1.568, 13.571], [-2.878, -1.635, 14.22], [-9.635, -6.703, 14.315], [-6.35, -4.168, 14.333], [-7.321, -2.564, 15.332], [-3.104, -5.163, 15.378], [-3.912, -0.133, 15.318], [-4.77, -6.444, 15.153], [-5.526, -1.431, 15.279], [-1.449, -3.871, 15.296], [-0.75, -1.012, 16.365], [-4.062, -3.568, 16.324], [-7.434, -6.08, 16.285], [-9.05, -7.422, 16.272], [-2.401, -2.288, 16.267], [-5.73, -4.87, 16.273], [-6.743, -3.268, 17.266], [-2.511, -5.853, 17.268], [-3.408, -0.772, 17.29], [-5.186, -5.834, 18.075], [-6.022, -0.756, 18.126], [-1.76, -3.207, 18.13], [-6.152, -4.258, 19.024], [-9.54, -6.757, 19.134], [-2.828, -1.697, 19.172], [-1.074, -0.56, 19.0], [-4.491, -2.986, 19.114], [-7.844, -5.518, 19.083], [-7.164, -2.631, 19.932], [-2.937, -5.187, 20.164], [-3.824, -0.15, 20.193], [-5.474, -1.433, 20.108], [-8.855, -3.891, 20.025], [-4.565, -6.571, 19.896]]}}, {"contact_face": "(110)", "contact_strains_percent": [5.3, 1.0], "area_angstrom2": 50.7, "formula": "C152Mo36N18O16", "electron_barrier_eV": 3.22, "hole_barrier_eV": 2.08, "interface_energy_J_per_m2": -1.77, "rough_electron_barriers_at_the_semiconductors_upper_and_lower_faces_from_the_field_in_its_middle_eV": [3.17, 3.27], "k_mesh": [6, 4, 1], "largest_force_eV_per_angstrom": 0.25, "relaxation_settled": true, "thickest_mixed_layer_angstrom": 0.0, "contact_atoms": 54, "contact_atoms_over_3.6_angstrom_from_the_semiconductors": 44, "structure_from_the_learned_potential": {"lattice_angstrom": [[-5.035, 0.0, 0.0], [-2.518, -10.071, 0.0], [-2.617, -0.871, 33.187]], "species": ["N", "N", "Mo", "Mo", "Mo", "Mo", "Mo", "Mo", "Mo", "Mo", "N", "N", "N", "N", "Mo", "Mo", "Mo", "Mo", "O", "O", "O", "O", "O", "O", "O", "O", "C", "C", "C", "C", "C", "C", "C", "C", "C", "C", "C", "C", "C", "C", "C", "C", "C", "C", "C", "C", "C", "C", "C", "C", "C", "C", "C", "C", "C", "C", "C", "C", "C", "C", "C", "C", "C", "C", "C", "C", "C", "C", "C", "C", "C", "C", "C", "C", "C", "C", "C", "C", "C", "C", "C", "C", "C", "C", "C", "C", "C", "C", "C", "C", "C", "C", "C", "C", "C", "C", "C", "C", "C", "C", "C", "C", "C", "C", "C", "C", "C", "C", "C", "C", "C", "C", "C", "C", "C", "C", "C", "C", "C", "C", "C", "C", "C", "C", "C", "C", "C", "C", "C", "C", "C", "C", "C", "C", "C", "C", "C", "C", "C", "C", "C", "C", "C", "C", "C", "C", "C", "C", "C", "C", "C", "C", "C", "C", "C", "C", "C", "C", "C", "C", "C", "C", "C", "C", "C", "C", "C", "C", "C", "C", "C", "C", "C", "C", "C", "C", "C", "C", "O", "O", "O", "O", "O", "O", "O", "O", "Mo", "Mo", "Mo", "Mo", "N", "N", "N", "Mo", "N", "Mo", "Mo", "Mo", "Mo", "Mo", "Mo", "N", "N", "Mo", "Mo", "Mo", "Mo", "Mo", "N", "N", "N", "N", "Mo", "Mo", "Mo", "Mo", "Mo", "Mo", "Mo", "Mo", "N", "N"], "cartesian_positions_angstrom": [[-1.366, -5.231, -12.876], [-0.365, -0.175, -12.835], [-6.271, -8.938, -12.712], [-3.106, -6.496, -12.656], [-4.774, -3.887, -12.581], [-2.009, -1.43, -12.581], [-5.698, -6.621, -11.405], [-2.167, -4.088, -11.366], [-3.94, -8.996, -11.314], [-4.573, -1.242, -11.31], [-2.361, -7.683, -10.938], [-2.881, -2.241, -10.843], [-5.481, -3.06, -10.76], [-4.829, -7.764, -9.998], [-6.288, -9.065, -9.77], [-3.458, -6.295, -9.741], [-1.544, -1.243, -9.686], [-3.995, -3.755, -9.606], [-2.681, -2.553, -8.437], [-2.581, -10.037, -8.432], [-4.922, -5.166, -8.433], [-5.012, -10.029, -8.388], [-2.539, -5.039, -8.394], [-5.15, -2.517, -8.345], [-3.69, -7.563, -7.889], [-6.273, -7.572, -7.845], [-2.915, -10.058, -7.101], [-2.98, -2.5, -7.099], [-4.625, -10.066, -7.072], [-4.594, -5.058, -7.087], [-2.931, -5.045, -7.072], [-4.665, -2.49, -7.067], [-5.022, -7.556, -7.044], [-2.525, -7.552, -7.025], [-2.614, -3.773, -6.266], [-2.524, -1.255, -6.262], [-5.042, -1.247, -6.252], [-4.971, -3.777, -6.264], [-4.987, -6.289, -6.227], [-4.986, -8.824, -6.224], [-2.547, -8.818, -6.218], [-2.533, -6.285, -6.215], [-1.268, -3.778, -5.43], [-6.286, -6.26, -5.363], [-6.289, -8.836, -5.364], [-1.261, -1.319, -5.352], [-3.781, -1.191, -5.349], [-3.772, -8.793, -5.294], [-3.766, -6.324, -5.294], [-3.788, -3.774, -5.288], [-1.257, -5.019, -4.48], [-6.291, -7.549, -4.473], [-1.262, -2.539, -4.471], [-1.263, -0.015, -4.45], [-6.291, -10.061, -4.444], [-3.78, -2.5, -4.442], [-3.779, -5.038, -4.424], [-3.774, -7.554, -4.414], [-5.036, -10.071, -3.561], [-5.036, -7.553, -3.561], [-5.036, -5.036, -3.561], [-2.518, -10.071, -3.561], [-2.518, -7.553, -3.561], [-2.518, -5.036, -3.561], [-2.518, -2.518, -3.561], [-5.036, -2.518, -3.561], [-5.036, -8.812, -2.67], [-5.036, -6.294, -2.67], [-5.036, -3.777, -2.67], [-2.518, -8.812, -2.67], [-2.518, -6.294, -2.67], [-2.518, -3.777, -2.67], [-2.518, -1.259, -2.67], [-5.036, -1.259, -2.67], [-1.259, -1.259, -1.78], [-3.777, -8.812, -1.78], [-3.777, -6.294, -1.78], [-3.777, -1.259, -1.78], [-6.294, -8.812, -1.78], [-6.294, -6.294, -1.78], [-1.259, -3.777, -1.78], [-3.777, -3.777, -1.78], [-3.777, -10.071, -0.89], [-3.777, -7.553, -0.89], [-3.777, -5.036, -0.89], [-3.777, 0.0, -0.89], [-6.294, -7.553, -0.89], [-6.294, -5.036, -0.89], [-1.259, -2.518, -0.89], [-3.777, -2.518, -0.89], [-5.036, -2.518, 0.0], [-2.518, -10.071, 0.0], [-2.518, -7.553, 0.0], [-2.518, -2.518, 0.0], [-5.036, -10.071, 0.0], [-5.036, -7.553, 0.0], [-5.036, -5.036, 0.0], [-2.518, -5.036, 0.0], [-5.036, -1.259, 0.89], [-2.518, -8.812, 0.89], [-2.518, -6.294, 0.89], [-2.518, -1.259, 0.89], [-5.036, -8.812, 0.89], [-5.036, -6.294, 0.89], [-5.036, -3.777, 0.89], [-2.518, -3.777, 0.89], [-3.777, -3.777, 1.78], [-3.777, -1.259, 1.78], [-6.294, -8.812, 1.78], [-1.259, -3.777, 1.78], [-1.259, -1.259, 1.78], [-3.777, -8.812, 1.78], [-3.777, -6.294, 1.78], [-6.294, -6.294, 1.78], [-3.777, -2.518, 2.67], [-6.294, -10.071, 2.67], [-6.294, -7.553, 2.67], [-1.259, -2.518, 2.67], [-3.777, -10.071, 2.67], [-3.777, -7.553, 2.67], [-3.777, -5.036, 2.67], [-1.259, -5.036, 2.67], [-2.518, -5.036, 3.561], [-2.518, -2.518, 3.561], [-5.036, -10.071, 3.561], [-5.036, -5.036, 3.561], [-5.036, -2.518, 3.561], [-2.518, -10.071, 3.561], [-2.518, -7.553, 3.561], [-5.036, -7.553, 3.561], [-2.519, -1.268, 4.43], [-5.036, -1.264, 4.433], [-2.518, -3.776, 4.447], [-5.036, -3.778, 4.448], [-5.038, -8.796, 4.454], [-2.519, -8.797, 4.455], [-2.516, -6.302, 4.46], [-5.038, -6.302, 4.461], [-1.264, -1.269, 5.312], [-3.775, -1.258, 5.309], [-3.776, -3.783, 5.335], [-1.258, -3.774, 5.338], [-3.782, -8.795, 5.341], [-6.295, -8.791, 5.351], [-6.292, -6.303, 5.358], [-3.778, -6.308, 5.36], [-1.27, -0.011, 6.161], [-3.776, -0.004, 6.18], [-3.777, -2.514, 6.199], [-6.29, -5.037, 6.213], [-1.262, -2.51, 6.229], [-3.771, -5.048, 6.227], [-3.78, -7.545, 6.299], [-6.294, -7.535, 6.305], [-0.03, -0.027, 7.013], [-2.501, -0.017, 7.045], [-2.483, -5.028, 7.098], [-5.051, -5.021, 7.101], [-2.561, -2.505, 7.111], [-4.997, -2.508, 7.111], [-2.528, -7.55, 7.215], [-5.031, -7.54, 7.234], [-2.525, -8.925, 7.947], [-5.037, -1.23, 7.958], [-2.516, -3.769, 7.966], [-2.542, -1.237, 7.983], [-5.021, -3.766, 7.984], [-5.052, -8.893, 8.019], [-5.028, -6.192, 8.112], [-2.514, -6.212, 8.116], [-6.323, -9.272, 8.765], [-1.267, -1.304, 8.788], [-1.25, -3.699, 8.816], [-3.756, -4.08, 8.834], [-3.807, -0.774, 8.84], [-3.773, -9.047, 8.847], [-3.769, -5.739, 8.946], [-6.286, -6.143, 9.018], [-1.239, -2.48, 9.592], [-1.286, -0.207, 9.633], [-1.265, -4.8, 9.696], [-3.542, -8.167, 9.815], [-3.653, -3.531, 10.103], [-6.234, -6.948, 10.126], [-3.875, -0.874, 10.282], [-3.759, -5.927, 10.336], [-6.848, -8.879, 10.811], [-4.523, -7.506, 11.436], [-2.643, -4.59, 11.642], [-4.354, -2.397, 11.685], [-0.954, -3.534, 11.876], [-6.109, -8.109, 12.526], [-1.666, -5.744, 13.132], [-2.028, -2.464, 13.208], [-0.351, -1.226, 13.175], [-4.976, -4.684, 13.22], [-6.399, -9.953, 13.256], [-2.869, -7.367, 13.261], [-5.402, -7.492, 14.442], [-2.47, -4.624, 14.598], [-4.399, -2.418, 14.616], [-3.977, -6.034, 14.625], [-2.808, -1.008, 14.632], [-3.627, -9.838, 14.62], [-1.954, -2.282, 16.114], [-3.202, -7.304, 16.111], [-6.406, -10.033, 16.129], [-5.107, -4.987, 16.098], [-4.79, -8.671, 16.05], [-3.553, -3.601, 16.255], [-2.144, -8.542, 17.488], [-0.947, -3.527, 17.556], [-4.393, -2.174, 17.554], [-5.565, -7.2, 17.478], [-3.717, -9.921, 17.486], [-2.451, -4.94, 17.579], [-5.088, -4.757, 19.068], [-6.489, -9.796, 19.039], [-2.117, -2.548, 19.103], [-3.25, -7.55, 19.031], [-0.517, -1.11, 19.102], [-1.604, -6.197, 19.045]]}, "structure_relaxed_in_r2scan": {"lattice_angstrom": [[-5.035, 0.0, 0.0], [-2.518, -10.071, 0.0], [-2.454, -1.055, 33.226]], "species": ["N", "N", "Mo", "Mo", "Mo", "Mo", "Mo", "Mo", "Mo", "Mo", "N", "N", "N", "N", "Mo", "Mo", "Mo", "Mo", "O", "O", "O", "O", "O", "O", "O", "O", "C", "C", "C", "C", "C", "C", "C", "C", "C", "C", "C", "C", "C", "C", "C", "C", "C", "C", "C", "C", "C", "C", "C", "C", "C", "C", "C", "C", "C", "C", "C", "C", "C", "C", "C", "C", "C", "C", "C", "C", "C", "C", "C", "C", "C", "C", "C", "C", "C", "C", "C", "C", "C", "C", "C", "C", "C", "C", "C", "C", "C", "C", "C", "C", "C", "C", "C", "C", "C", "C", "C", "C", "C", "C", "C", "C", "C", "C", "C", "C", "C", "C", "C", "C", "C", "C", "C", "C", "C", "C", "C", "C", "C", "C", "C", "C", "C", "C", "C", "C", "C", "C", "C", "C", "C", "C", "C", "C", "C", "C", "C", "C", "C", "C", "C", "C", "C", "C", "C", "C", "C", "C", "C", "C", "C", "C", "C", "C", "C", "C", "C", "C", "C", "C", "C", "C", "C", "C", "C", "C", "C", "C", "C", "C", "C", "C", "C", "C", "C", "C", "C", "C", "O", "O", "O", "O", "O", "O", "O", "O", "Mo", "Mo", "Mo", "Mo", "N", "N", "N", "Mo", "N", "Mo", "Mo", "Mo", "Mo", "Mo", "Mo", "N", "N", "Mo", "Mo", "Mo", "Mo", "Mo", "N", "N", "N", "N", "Mo", "Mo", "Mo", "Mo", "Mo", "Mo", "Mo", "Mo", "N", "N"], "cartesian_positions_angstrom": [[-1.535, -5.152, -12.892], [-0.422, -0.018, -12.834], [-6.313, -8.755, -12.678], [-3.254, -6.427, -12.695], [-4.916, -3.841, -12.619], [-2.111, -1.251, -12.641], [-5.648, -6.413, -11.346], [-2.228, -3.985, -11.331], [-3.971, -8.839, -11.328], [-4.672, -1.131, -11.322], [-2.301, -7.62, -11.004], [-2.951, -2.114, -10.904], [-5.55, -2.922, -10.767], [-4.871, -7.654, -10.0], [-6.308, -9.025, -9.761], [-3.439, -6.277, -9.776], [-1.666, -1.171, -9.75], [-4.14, -3.731, -9.702], [-2.699, -2.571, -8.466], [-2.583, -10.016, -8.423], [-4.908, -5.155, -8.432], [-5.033, -9.982, -8.386], [-2.505, -5.108, -8.373], [-5.174, -2.5, -8.335], [-3.707, -7.55, -7.878], [-6.297, -7.567, -7.854], [-2.919, -10.056, -7.109], [-2.982, -2.508, -7.132], [-4.634, -10.056, -7.076], [-4.582, -5.056, -7.093], [-2.93, -5.057, -7.079], [-4.667, -2.495, -7.078], [-5.025, -7.553, -7.042], [-2.528, -7.555, -7.014], [-2.597, -3.774, -6.278], [-2.528, -1.257, -6.28], [-5.044, -1.249, -6.258], [-4.966, -3.779, -6.264], [-4.992, -6.286, -6.232], [-4.987, -8.817, -6.223], [-2.55, -8.821, -6.213], [-2.546, -6.289, -6.207], [-1.264, -3.777, -5.433], [-6.29, -6.264, -5.365], [-6.288, -8.833, -5.36], [-1.263, -1.319, -5.359], [-3.783, -1.194, -5.354], [-3.772, -8.794, -5.286], [-3.774, -6.325, -5.286], [-3.776, -3.775, -5.291], [-1.258, -5.021, -4.483], [-6.293, -7.549, -4.472], [-1.261, -2.538, -4.473], [-1.262, -0.017, -4.451], [-6.292, -10.062, -4.448], [-3.776, -2.5, -4.448], [-3.777, -5.039, -4.426], [-3.776, -7.557, -4.413], [-5.036, -10.071, -3.561], [-5.036, -7.553, -3.561], [-5.036, -5.036, -3.561], [-2.518, -10.071, -3.561], [-2.518, -7.553, -3.561], [-2.518, -5.036, -3.561], [-2.518, -2.518, -3.561], [-5.036, -2.518, -3.561], [-5.036, -8.812, -2.67], [-5.036, -6.294, -2.67], [-5.036, -3.777, -2.67], [-2.518, -8.812, -2.67], [-2.518, -6.294, -2.67], [-2.518, -3.777, -2.67], [-2.518, -1.259, -2.67], [-5.036, -1.259, -2.67], [-1.259, -1.259, -1.78], [-3.777, -8.812, -1.78], [-3.777, -6.294, -1.78], [-3.777, -1.259, -1.78], [-6.294, -8.812, -1.78], [-6.294, -6.294, -1.78], [-1.259, -3.777, -1.78], [-3.777, -3.777, -1.78], [-3.777, -10.071, -0.89], [-3.777, -7.553, -0.89], [-3.777, -5.036, -0.89], [-3.777, 0.0, -0.89], [-6.294, -7.553, -0.89], [-6.294, -5.036, -0.89], [-1.259, -2.518, -0.89], [-3.777, -2.518, -0.89], [-5.036, -2.518, 0.0], [-2.518, -10.071, 0.0], [-2.518, -7.553, 0.0], [-2.518, -2.518, 0.0], [-5.036, -10.071, 0.0], [-5.036, -7.553, 0.0], [-5.036, -5.036, 0.0], [-2.518, -5.036, 0.0], [-5.036, -1.259, 0.89], [-2.518, -8.812, 0.89], [-2.518, -6.294, 0.89], [-2.518, -1.259, 0.89], [-5.036, -8.812, 0.89], [-5.036, -6.294, 0.89], [-5.036, -3.777, 0.89], [-2.518, -3.777, 0.89], [-3.777, -3.777, 1.78], [-3.777, -1.259, 1.78], [-6.294, -8.812, 1.78], [-1.259, -3.777, 1.78], [-1.259, -1.259, 1.78], [-3.777, -8.812, 1.78], [-3.777, -6.294, 1.78], [-6.294, -6.294, 1.78], [-3.777, -2.518, 2.67], [-6.294, -10.071, 2.67], [-6.294, -7.553, 2.67], [-1.259, -2.518, 2.67], [-3.777, -10.071, 2.67], [-3.777, -7.553, 2.67], [-3.777, -5.036, 2.67], [-1.259, -5.036, 2.67], [-2.518, -5.036, 3.561], [-2.518, -2.518, 3.561], [-5.036, -10.071, 3.561], [-5.036, -5.036, 3.561], [-5.036, -2.518, 3.561], [-2.518, -10.071, 3.561], [-2.518, -7.553, 3.561], [-5.036, -7.553, 3.561], [-2.517, -1.266, 4.435], [-5.037, -1.265, 4.436], [-2.516, -3.778, 4.449], [-5.035, -3.777, 4.448], [-5.037, -8.796, 4.457], [-2.518, -8.796, 4.458], [-2.517, -6.301, 4.461], [-5.033, -6.302, 4.461], [-1.262, -1.266, 5.32], [-3.774, -1.254, 5.312], [-3.776, -3.781, 5.337], [-1.257, -3.775, 5.34], [-3.781, -8.792, 5.347], [-6.294, -8.795, 5.356], [-6.291, -6.307, 5.356], [-3.776, -6.302, 5.365], [-1.268, -0.005, 6.172], [-3.773, -0.004, 6.19], [-3.777, -2.51, 6.202], [-6.287, -5.043, 6.213], [-1.26, -2.513, 6.232], [-3.77, -5.042, 6.236], [-3.78, -7.542, 6.302], [-6.294, -7.535, 6.308], [-0.024, -0.018, 7.022], [-2.499, -0.011, 7.06], [-2.48, -5.032, 7.103], [-5.054, -5.021, 7.106], [-2.559, -2.504, 7.111], [-4.998, -2.507, 7.113], [-2.528, -7.553, 7.222], [-5.032, -7.541, 7.237], [-2.522, -8.921, 7.971], [-5.028, -1.23, 7.964], [-2.517, -3.769, 7.965], [-2.544, -1.238, 7.99], [-5.016, -3.767, 7.988], [-5.049, -8.886, 8.038], [-5.026, -6.197, 8.126], [-2.523, -6.216, 8.13], [-6.319, -9.27, 8.796], [-1.264, -1.307, 8.788], [-1.252, -3.694, 8.817], [-3.752, -4.073, 8.845], [-3.803, -0.781, 8.853], [-3.766, -9.04, 8.863], [-3.778, -5.741, 8.966], [-6.289, -6.135, 9.029], [-1.23, -2.484, 9.591], [-1.276, -0.208, 9.63], [-1.264, -4.784, 9.7], [-3.526, -8.144, 9.823], [-3.629, -3.533, 10.104], [-6.256, -6.906, 10.137], [-3.885, -0.931, 10.277], [-3.789, -5.914, 10.351], [-6.82, -8.88, 10.854], [-4.525, -7.517, 11.444], [-2.598, -4.639, 11.655], [-4.35, -2.392, 11.692], [-0.93, -3.537, 11.917], [-6.112, -8.135, 12.574], [-1.645, -5.756, 13.14], [-2.033, -2.472, 13.202], [-0.338, -1.279, 13.205], [-4.958, -4.734, 13.214], [-6.335, -10.024, 13.247], [-2.843, -7.347, 13.248], [-5.345, -7.579, 14.45], [-2.472, -4.607, 14.575], [-4.436, -2.463, 14.652], [-3.949, -6.058, 14.663], [-2.793, -1.107, 14.68], [-3.594, -9.903, 14.616], [-1.821, -2.312, 16.119], [-3.125, -7.304, 16.132], [-6.369, -10.075, 16.143], [-5.069, -4.975, 16.101], [-4.721, -8.713, 16.04], [-3.464, -3.631, 16.257], [-2.066, -8.609, 17.481], [-0.958, -3.639, 17.633], [-4.364, -2.305, 17.608], [-5.477, -7.259, 17.511], [-3.69, -9.966, 17.534], [-2.561, -5.008, 17.607], [-4.936, -4.724, 19.166], [-6.375, -9.811, 19.076], [-2.054, -2.585, 19.14], [-3.132, -7.584, 19.059], [-0.45, -1.119, 19.113], [-1.474, -6.202, 19.055]]}}], "notes_on_the_results": {"notes": ["the relaxation of cell 2 stopped before it had settled, so those values aren't a fully relaxed interface's", "the search could add or remove atoms at the chemical potentials given, as if from a reservoir, and the interface energy includes what that gained; had the two crystals been their only source, with pure elements left over, the same cells would give −1.59 J/m², or less if those elements reacted in turn", "the learned potential has this contact's own cell up to 4% from r²SCAN's, so its choice of cells, and the strain energy that the interface energy rests on, are less sure"]}, "run_times": ["structure search with the learned potential PET-MAD, 4 runs (131 to 264 atoms): 957 to 2,461 s each on 16 vCPUs (AMD EPYC).", "r²SCAN relaxation in our DFT code, 3 runs (171 to 264 atoms): 395 to 926 s each on 16 vCPUs (AMD EPYC).", "r²SCAN single point in our DFT code, 3 runs (171 to 264 atoms): 629 to 1,226 s each on 16 vCPUs (AMD EPYC)."]}